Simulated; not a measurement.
{"formula": "Ru2O5", "space_group": "C2/c", "property": "surface energy and work function", "of": {"face": "(1 0 0)", "termination": "half a plane of O, with O at 1.22 Å and Ru at 1.68 Å beneath it as cut"}, "method": {"name": "r²SCAN on a slab", "program": "dft", "known_error": "In our r²SCAN tests on four faces of Fe and Ni, work functions were 0.25 to 1.0 eV too low, and Fe's mean surface energy matched measurement; other magnets' are untested."}, "notes": ["The slab was started in the crystal's magnetic order, and no other was tried at the face.", "The surface stress is rough: in our test on one face of a metal, it went from 0.8 to 1.9 N/m with the mesh and the thickness.", "The moments are sizes, for each element's outermost atoms, however deep those lie. Each is within a sphere whose radius is about 0.4 of its atom's shortest bond, so a change in that bond at the face changes the value by that alone.", "The cut leaves half of one plane on each side, and a face that ends in a whole plane can have very different values.", "The cut breaks 8.1 Ru–O (1.87 Å) bonds per nm², for the two new faces together.", "The slab is bare and stoichiometric. A learned potential (PET-OMat) chose its cut and starting positions, from which r²SCAN relaxed it. A reconstruction may have been missed, and no other thickness was tried.", "The remaining notes are on the crystal's structure and ground state.", "Without a U, r²SCAN can turn an insulating oxide or halide with moments into a metal.", "r²SCAN can give a metal moments that are too large, or that the real one lacks, and can choose the wrong order."], "caution": "The crystal's structure or ground state is in some doubt; see the notes after the results.", "values": {"surface_energy_J_per_m2": 1.1, "work_function_eV": 6.72, "tensile_surface_stress_averaged_over_directions_N_per_m": 0.4, "outer_atoms_move_out_from_slab_middle_A": {"O": -0.06}, "moment_within_spheres_of_topmost_atoms_μB": {"Ru": 0.71}, "their_moment_within_spheres_in_the_crystal_μB": {"Ru": 0.96}}, "structure": {"cell": {"a": 12.233, "b": 4.71, "c": 5.26, "beta": 102.38}, "sites": [["Ru", "8f", 0.1407, 0.2443, 0.2817], ["O", "4e", 0, 0.413, 0.25], ["O", "8f", 0.1019, 0.0674, 0.9633], ["O", "8f", 0.201, 0.4179, 0.6335]], "relaxed_in": "r²SCAN", "starting_structure": "a calculated one from the Alexandria database", "slab": {"atoms": 28, "thickness_A": 11.9, "surface_cell": {"a": 4.71, "b": 5.26, "gamma": 90.0}}}, "ground_state": {"method": "r²SCAN", "program": "dft", "energy_above_hull_meV_per_atom": 0, "magnetic_order": "antiferromagnetic"}, "notes_on_the_results": {"notes": ["Another cut of this face gives 1.31 J/m².", "The remaining notes are on the crystal's structure and ground state.", "The ground state leaves out spin–orbit coupling, which is strong on Ru, and can change or remove the moments, and with them the order and any gap."]}, "run_times": {"this_property": ["The learned potential PET-OMat, first guess at the structure, which DFT may not use (14 atoms): 12 s on 4 vCPUs (Intel Xeon).", "The learned potential PET-OMat, screening and relaxations of candidate slabs, 4 runs: from 68 s (at most 96 atoms, 1 face) to 7.3 min (at most 96 atoms, 13 faces) on 16 vCPUs (AMD EPYC), summing to 16 min.", "r²SCAN relaxation in a fixed cell (42 atoms, 40 k-points, spin-polarised, cell with vacuum, 7 steps): 1.7 min on 16 vCPUs (AMD EPYC).", "r²SCAN relaxation in a fixed cell (28 atoms, 56 k-points, spin-polarised, cell with vacuum, 6 steps): 5 s on one H100 GPU.", "r²SCAN single point, 2 runs (spin-polarised): 93 s (14 atoms, 1,440 k-points) and 2.4 min (42 atoms, 96 k-points, cell with vacuum) on 16 vCPUs.", "r²SCAN relaxation in a fixed cell, 6 runs (28 atoms, spin-polarised, cell with vacuum): from 62 s (56 k-points, 6 steps) to 99 s (48 k-points, 9 steps) on 16 vCPUs (AMD EPYC), summing to 8.4 min.", "r²SCAN single point, 6 runs (spin-polarised): from 71 s (14 atoms, 1,404 k-points) to 1.7 min (28 atoms, 108 k-points, cell with vacuum) on 16 vCPUs (AMD EPYC), summing to 8.5 min.", "Together these used 10 vCPU-hours and 5 s of an H100.", "These runs were for 5 cuts of its faces together."]}}